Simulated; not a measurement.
{"formula": "Ba6Y2Co4O15", "space_group": "P2/c", "property": "infrared spectrum", "method": {"name": "r²SCAN+U (U = 2.3 eV on Co), from the harmonic vibrations at Γ and the Born charges, with those charges from Berry phases, and with the electronic permittivity in PBEsol+U (U = 3.32 eV on Co)", "program": "dft", "known_error": "In our tests of r²SCAN on 200 measured infrared and Raman lines of 41 crystals, half of the frequencies were within 1.6% and nine in ten within 7%, soft ones worst, but no intensity was compared with a measurement; none of those tests was on a magnet."}, "notes": ["By symmetry, the optical modes are 39Ag + 42Bg, seen in Raman spectra alone; and 38Au + 40Bu, seen in infrared spectra alone.", "Only a few kinds of bond are examined in naming a mode's motion, so it may also stretch others.", "The lines are at their harmonic, transverse frequencies. Stability away from Γ wasn't calculated. Intensities are areas, averaged over directions and for a mole of the formula as it's written. A relative one has the largest as 100, and is null where symmetry forbids the line. Brackets give the direction of the field that is absorbed. Only the main shares of the kinetic energy are given.", "The remaining notes are on the crystal's structure and ground state.", "In our tests on oxides, the gap in r²SCAN with a U missed measured ones by 0.5 eV on average, and was about as often too wide as too narrow.", "r²SCAN+U can choose the wrong magnetic order, or give one to a crystal that really has none."], "caution": "Some of these results are doubtful; see the notes after them.", "values": {"infrared_active_lines": 78, "strongest_line_cm-1": 577, "its_intensity_km_per_mol": 2572, "total_intensity_km_per_mol": 22700, "highest_polar_longitudinal_frequency_cm-1": 733, "lines": [{"frequency_cm-1": 40, "symmetry": "Bg", "relative_intensity": null, "raman_active": true, "kinetic_energy": "Ba 85%"}, {"frequency_cm-1": 42, "symmetry": "Bu (⊥ b)", "relative_intensity": 0, "raman_active": false, "kinetic_energy": "Ba 63%"}, {"frequency_cm-1": 43, "symmetry": "Au (∥ b)", "relative_intensity": 0, "raman_active": false, "kinetic_energy": "Ba 63%"}, {"frequency_cm-1": 48, "symmetry": "Bu (⊥ b)", "relative_intensity": 0, "raman_active": false, "kinetic_energy": "Ba 90%"}, {"frequency_cm-1": 49, "symmetry": "Ag", "relative_intensity": null, "raman_active": true, "kinetic_energy": "Ba 73%"}, {"frequency_cm-1": 58, "symmetry": "Bg", "relative_intensity": null, "raman_active": true, "kinetic_energy": "Ba 78%"}, {"frequency_cm-1": 58, "symmetry": "Au (∥ b)", "relative_intensity": 0, "raman_active": false, "kinetic_energy": "Ba 76%, O 19%"}, {"frequency_cm-1": 64, "symmetry": "Ag", "relative_intensity": null, "raman_active": true, "kinetic_energy": "Ba 69%, O 23%"}, {"frequency_cm-1": 67, "symmetry": "Au (∥ b)", "relative_intensity": 2, "raman_active": false, "kinetic_energy": "Ba 90%"}, {"frequency_cm-1": 71, "symmetry": "Ag", "relative_intensity": null, "raman_active": true, "kinetic_energy": "Ba 88%"}, {"frequency_cm-1": 72, "symmetry": "Bu (⊥ b)", "relative_intensity": 1, "raman_active": false, "kinetic_energy": "Ba 91%"}, {"frequency_cm-1": 74, "symmetry": "Bg", "relative_intensity": null, "raman_active": true, "kinetic_energy": "Ba 89%"}, {"frequency_cm-1": 74, "symmetry": "Ag", "relative_intensity": null, "raman_active": true, "kinetic_energy": "Ba 79%, O 18%"}, {"frequency_cm-1": 75, "symmetry": "Au (∥ b)", "relative_intensity": 0, "raman_active": false, "kinetic_energy": "Ba 89%"}, {"frequency_cm-1": 77, "symmetry": "Bg", "relative_intensity": null, "raman_active": true, "kinetic_energy": "Ba 85%"}, {"frequency_cm-1": 77, "symmetry": "Au (∥ b)", "relative_intensity": 3, "raman_active": false, "kinetic_energy": "Ba 77%"}, {"frequency_cm-1": 79, "symmetry": "Ag", "relative_intensity": null, "raman_active": true, "kinetic_energy": "Ba 85%"}, {"frequency_cm-1": 79, "symmetry": "Bg", "relative_intensity": null, "raman_active": true, "kinetic_energy": "Ba 81%"}, {"frequency_cm-1": 79, "symmetry": "Bu (⊥ b)", "relative_intensity": 0, "raman_active": false, "kinetic_energy": "Ba 94%"}, {"frequency_cm-1": 83, "symmetry": "Ag", "relative_intensity": null, "raman_active": true, "kinetic_energy": "Ba 67%, O 30%"}, {"frequency_cm-1": 85, "symmetry": "Bg", "relative_intensity": null, "raman_active": true, "kinetic_energy": "Ba 71%, O 18%"}, {"frequency_cm-1": 85, "symmetry": "Au (∥ b)", "relative_intensity": 0, "raman_active": false, "kinetic_energy": "Ba 59%, O 27%"}, {"frequency_cm-1": 86, "symmetry": "Bu (⊥ b)", "relative_intensity": 6, "raman_active": false, "kinetic_energy": "Ba 73%, O 20%"}, {"frequency_cm-1": 88, "symmetry": "Bg", "relative_intensity": null, "raman_active": true, "kinetic_energy": "Ba 91%"}, {"frequency_cm-1": 89, "symmetry": "Bu (⊥ b)", "relative_intensity": 5, "raman_active": false, "kinetic_energy": "Ba 69%, O 22%"}, {"frequency_cm-1": 91, "symmetry": "Bg", "relative_intensity": null, "raman_active": true, "kinetic_energy": "Ba 46%, O 44%"}, {"frequency_cm-1": 94, "symmetry": "Ag", "relative_intensity": null, "raman_active": true, "kinetic_energy": "Ba 57%, O 38%"}, {"frequency_cm-1": 96, "symmetry": "Ag", "relative_intensity": null, "raman_active": true, "kinetic_energy": "Ba 73%, O 18%"}, {"frequency_cm-1": 97, "symmetry": "Bg", "relative_intensity": null, "raman_active": true, "kinetic_energy": "Ba 54%, O 25%"}, {"frequency_cm-1": 105, "symmetry": "Au (∥ b)", "relative_intensity": 1, "raman_active": false, "kinetic_energy": "Ba 66%, O 23%"}, {"frequency_cm-1": 106, "symmetry": "Au (∥ b)", "relative_intensity": 0, "raman_active": false, "kinetic_energy": "O 51%, Ba 39%"}, {"frequency_cm-1": 107, "symmetry": "Ag", "relative_intensity": null, "raman_active": true, "kinetic_energy": "Ba 84%"}, {"frequency_cm-1": 108, "symmetry": "Bu (⊥ b)", "relative_intensity": 2, "raman_active": false, "kinetic_energy": "Ba 70%, O 16%"}, {"frequency_cm-1": 109, "symmetry": "Bg", "relative_intensity": null, "raman_active": true, "kinetic_energy": "O 44%, Ba 42%"}, {"frequency_cm-1": 111, "symmetry": "Bg", "relative_intensity": null, "raman_active": true, "kinetic_energy": "Ba 53%, O 35%"}, {"frequency_cm-1": 113, "symmetry": "Bu (⊥ b)", "relative_intensity": 2, "raman_active": false, "kinetic_energy": "Ba 48%, O 31%"}, {"frequency_cm-1": 115, "symmetry": "Bu (⊥ b)", "relative_intensity": 0, "raman_active": false, "kinetic_energy": "Ba 50%, O 36%"}, {"frequency_cm-1": 116, "symmetry": "Bu (⊥ b)", "relative_intensity": 3, "raman_active": false, "kinetic_energy": "O 45%, Ba 43%"}, {"frequency_cm-1": 116, "symmetry": "Au (∥ b)", "relative_intensity": 28, "raman_active": false, "kinetic_energy": "Ba 45%, O 29%"}, {"frequency_cm-1": 121, "symmetry": "Bg", "relative_intensity": null, "raman_active": true, "kinetic_energy": "Ba 60%, O 21%"}, {"frequency_cm-1": 121, "symmetry": "Ag", "relative_intensity": null, "raman_active": true, "kinetic_energy": "O 45%, Co 24%, Y 16%"}, {"frequency_cm-1": 122, "symmetry": "Bu (⊥ b)", "relative_intensity": 26, "raman_active": false, "kinetic_energy": "Ba 37%, O 36%, Co 24%"}, {"frequency_cm-1": 123, "symmetry": "Au (∥ b)", "relative_intensity": 2, "raman_active": false, "kinetic_energy": "Ba 31%, O 29%, Y 22%"}, {"frequency_cm-1": 124, "symmetry": "Bg", "relative_intensity": null, "raman_active": true, "kinetic_energy": "O 38%, Ba 31%, Co 21%"}, {"frequency_cm-1": 125, "symmetry": "Ag", "relative_intensity": null, "raman_active": true, "kinetic_energy": "O 51%, Y 24%, Ba 16%"}, {"frequency_cm-1": 130, "symmetry": "Au (∥ b)", "relative_intensity": 2, "raman_active": false, "kinetic_energy": "Ba 38%, Y 23%, O 20%"}, {"frequency_cm-1": 131, "symmetry": "Ag", "relative_intensity": null, "raman_active": true, "kinetic_energy": "O 42%, Ba 32%"}, {"frequency_cm-1": 131, "symmetry": "Bu (⊥ b)", "relative_intensity": 9, "raman_active": false, "kinetic_energy": "Ba 30%, O 26%, Co 22%"}, {"frequency_cm-1": 132, "symmetry": "Bg", "relative_intensity": null, "raman_active": true, "kinetic_energy": "O 58%, Co 23%"}, {"frequency_cm-1": 135, "symmetry": "Bg", "relative_intensity": null, "raman_active": true, "kinetic_energy": "O 41%, Ba 22%, Co 22%"}, {"frequency_cm-1": 136, "symmetry": "Ag", "relative_intensity": null, "raman_active": true, "kinetic_energy": "O 43%, Co 36%"}, {"frequency_cm-1": 142, "symmetry": "Au (∥ b)", "relative_intensity": 0, "raman_active": false, "kinetic_energy": "O 53%, Ba 35%"}, {"frequency_cm-1": 144, "symmetry": "Bg", "relative_intensity": null, "raman_active": true, "kinetic_energy": "O 42%, Co 33%, Ba 18%"}, {"frequency_cm-1": 144, "symmetry": "Ag", "relative_intensity": null, "raman_active": true, "kinetic_energy": "Co 32%, O 31%, Y 31%"}, {"frequency_cm-1": 145, "symmetry": "Bu (⊥ b)", "relative_intensity": 12, "raman_active": false, "kinetic_energy": "O 47%, Ba 27%, Co 23%"}, {"frequency_cm-1": 148, "symmetry": "Bu (⊥ b)", "relative_intensity": 0, "raman_active": false, "kinetic_energy": "O 86%", "motion": "turns CoO₄ groups"}, {"frequency_cm-1": 150, "symmetry": "Ag", "relative_intensity": null, "raman_active": true, "kinetic_energy": "O 73%", "motion": "turns CoO₄ groups"}, {"frequency_cm-1": 153, "symmetry": "Bg", "relative_intensity": null, "raman_active": true, "kinetic_energy": "O 59%, Co 15%"}, {"frequency_cm-1": 153, "symmetry": "Bu (⊥ b)", "relative_intensity": 11, "raman_active": false, "kinetic_energy": "Ba 48%, Co 26%, O 25%"}, {"frequency_cm-1": 156, "symmetry": "Au (∥ b)", "relative_intensity": 1, "raman_active": false, "kinetic_energy": "O 83%"}, {"frequency_cm-1": 161, "symmetry": "Bg", "relative_intensity": null, "raman_active": true, "kinetic_energy": "Co 36%, O 30%, Ba 20%"}, {"frequency_cm-1": 167, "symmetry": "Ag", "relative_intensity": null, "raman_active": true, "kinetic_energy": "O 77%, Co 18%"}, {"frequency_cm-1": 171, "symmetry": "Bu (⊥ b)", "relative_intensity": 0, "raman_active": false, "kinetic_energy": "O 59%, Co 32%"}, {"frequency_cm-1": 173, "symmetry": "Au (∥ b)", "relative_intensity": 1, "raman_active": false, "kinetic_energy": "O 77%, Co 16%"}, {"frequency_cm-1": 174, "symmetry": "Bg", "relative_intensity": null, "raman_active": true, "kinetic_energy": "O 76%"}, {"frequency_cm-1": 176, "symmetry": "Bu (⊥ b)", "relative_intensity": 8, "raman_active": false, "kinetic_energy": "O 63%, Co 30%"}, {"frequency_cm-1": 181, "symmetry": "Ag", "relative_intensity": null, "raman_active": true, "kinetic_energy": "O 78%, Co 16%"}, {"frequency_cm-1": 183, "symmetry": "Bg", "relative_intensity": null, "raman_active": true, "kinetic_energy": "O 70%, Co 23%"}, {"frequency_cm-1": 185, "symmetry": "Au (∥ b)", "relative_intensity": 0, "raman_active": false, "kinetic_energy": "O 62%, Co 28%"}, {"frequency_cm-1": 188, "symmetry": "Au (∥ b)", "relative_intensity": 1, "raman_active": false, "kinetic_energy": "O 75%, Co 17%"}, {"frequency_cm-1": 189, "symmetry": "Bu (⊥ b)", "relative_intensity": 3, "raman_active": false, "kinetic_energy": "O 90%"}, {"frequency_cm-1": 201, "symmetry": "Ag", "relative_intensity": null, "raman_active": true, "kinetic_energy": "O 52%, Co 34%"}, {"frequency_cm-1": 203, "symmetry": "Bg", "relative_intensity": null, "raman_active": true, "kinetic_energy": "O 54%, Y 33%"}, {"frequency_cm-1": 204, "symmetry": "Au (∥ b)", "relative_intensity": 1, "raman_active": false, "kinetic_energy": "O 59%, Y 36%"}, {"frequency_cm-1": 204, "symmetry": "Bg", "relative_intensity": null, "raman_active": true, "kinetic_energy": "Co 59%, O 31%"}, {"frequency_cm-1": 208, "symmetry": "Bu (⊥ b)", "relative_intensity": 69, "raman_active": false, "kinetic_energy": "O 54%, Y 41%"}, {"frequency_cm-1": 210, "symmetry": "Ag", "relative_intensity": null, "raman_active": true, "kinetic_energy": "O 42%, Y 35%, Co 18%"}, {"frequency_cm-1": 214, "symmetry": "Au (∥ b)", "relative_intensity": 0, "raman_active": false, "kinetic_energy": "O 75%, Y 17%"}, {"frequency_cm-1": 218, "symmetry": "Ag", "relative_intensity": null, "raman_active": true, "kinetic_energy": "O 55%, Co 24%, Y 18%"}, {"frequency_cm-1": 220, "symmetry": "Bu (⊥ b)", "relative_intensity": 2, "raman_active": false, "kinetic_energy": "O 74%"}, {"frequency_cm-1": 222, "symmetry": "Au (∥ b)", "relative_intensity": 27, "raman_active": false, "kinetic_energy": "O 51%, Y 30%, Co 16%"}, {"frequency_cm-1": 226, "symmetry": "Bu (⊥ b)", "relative_intensity": 3, "raman_active": false, "kinetic_energy": "O 70%, Y 22%"}, {"frequency_cm-1": 227, "symmetry": "Au (∥ b)", "relative_intensity": 17, "raman_active": false, "kinetic_energy": "O 74%"}, {"frequency_cm-1": 228, "symmetry": "Ag", "relative_intensity": null, "raman_active": true, "kinetic_energy": "O 47%, Y 31%, Co 21%"}, {"frequency_cm-1": 229, "symmetry": "Bg", "relative_intensity": null, "raman_active": true, "kinetic_energy": "O 45%, Y 33%, Co 17%"}, {"frequency_cm-1": 233, "symmetry": "Au (∥ b)", "relative_intensity": 0, "raman_active": false, "kinetic_energy": "O 77%, Co 17%", "motion": "bends CoO₄ groups"}, {"frequency_cm-1": 235, "symmetry": "Bu (⊥ b)", "relative_intensity": 2, "raman_active": false, "kinetic_energy": "O 67%, Y 16%"}, {"frequency_cm-1": 235, "symmetry": "Bg", "relative_intensity": null, "raman_active": true, "kinetic_energy": "O 86%"}, {"frequency_cm-1": 240, "symmetry": "Bg", "relative_intensity": null, "raman_active": true, "kinetic_energy": "O 46%, Co 26%, Y 26%"}, {"frequency_cm-1": 242, "symmetry": "Ag", "relative_intensity": null, "raman_active": true, "kinetic_energy": "O 49%, Co 36%"}, {"frequency_cm-1": 246, "symmetry": "Bu (⊥ b)", "relative_intensity": 17, "raman_active": false, "kinetic_energy": "Y 46%, O 39%"}, {"frequency_cm-1": 246, "symmetry": "Au (∥ b)", "relative_intensity": 13, "raman_active": false, "kinetic_energy": "O 41%, Co 30%, Y 28%"}, {"frequency_cm-1": 246, "symmetry": "Ag", "relative_intensity": null, "raman_active": true, "kinetic_energy": "O 47%, Co 39%"}, {"frequency_cm-1": 253, "symmetry": "Bu (⊥ b)", "relative_intensity": 16, "raman_active": false, "kinetic_energy": "O 78%"}, {"frequency_cm-1": 256, "symmetry": "Bg", "relative_intensity": null, "raman_active": true, "kinetic_energy": "O 74%", "motion": "bends Co₂O₇ groups"}, {"frequency_cm-1": 258, "symmetry": "Au (∥ b)", "relative_intensity": 0, "raman_active": false, "kinetic_energy": "Co 41%, O 33%, Y 25%"}, {"frequency_cm-1": 260, "symmetry": "Bu (⊥ b)", "relative_intensity": 31, "raman_active": false, "kinetic_energy": "O 65%, Co 29%"}, {"frequency_cm-1": 261, "symmetry": "Ag", "relative_intensity": null, "raman_active": true, "kinetic_energy": "O 89%"}, {"frequency_cm-1": 267, "symmetry": "Ag", "relative_intensity": null, "raman_active": true, "kinetic_energy": "O 83%", "motion": "bends CoO₄ groups"}, {"frequency_cm-1": 268, "symmetry": "Bu (⊥ b)", "relative_intensity": 2, "raman_active": false, "kinetic_energy": "O 57%, Co 23%, Y 18%", "motion": "bends Co₂O₇ groups"}, {"frequency_cm-1": 268, "symmetry": "Bg", "relative_intensity": null, "raman_active": true, "kinetic_energy": "O 81%"}, {"frequency_cm-1": 275, "symmetry": "Au (∥ b)", "relative_intensity": 5, "raman_active": false, "kinetic_energy": "O 73%, Co 23%"}, {"frequency_cm-1": 275, "symmetry": "Bg", "relative_intensity": null, "raman_active": true, "kinetic_energy": "O 68%, Co 23%", "motion": "bends Co₂O₇ groups"}, {"frequency_cm-1": 278, "symmetry": "Au (∥ b)", "relative_intensity": 1, "raman_active": false, "kinetic_energy": "O 71%, Co 23%"}, {"frequency_cm-1": 281, "symmetry": "Bu (⊥ b)", "relative_intensity": 17, "raman_active": false, "kinetic_energy": "O 76%, Co 17%"}, {"frequency_cm-1": 283, "symmetry": "Bu (⊥ b)", "relative_intensity": 30, "raman_active": false, "kinetic_energy": "O 53%, Co 43%", "motion": "bends CoO₄ groups"}, {"frequency_cm-1": 286, "symmetry": "Ag", "relative_intensity": null, "raman_active": true, "kinetic_energy": "O 77%, Co 21%"}, {"frequency_cm-1": 287, "symmetry": "Bg", "relative_intensity": null, "raman_active": true, "kinetic_energy": "O 95%", "motion": "bends CoO₄ groups"}, {"frequency_cm-1": 288, "symmetry": "Bu (⊥ b)", "relative_intensity": 24, "raman_active": false, "kinetic_energy": "O 61%, Co 35%"}, {"frequency_cm-1": 291, "symmetry": "Au (∥ b)", "relative_intensity": 12, "raman_active": false, "kinetic_energy": "Co 49%, O 45%", "motion": "bends CoO₄ groups"}, {"frequency_cm-1": 292, "symmetry": "Au (∥ b)", "relative_intensity": 5, "raman_active": false, "kinetic_energy": "O 68%, Co 29%", "motion": "bends CoO₄ groups"}, {"frequency_cm-1": 295, "symmetry": "Ag", "relative_intensity": null, "raman_active": true, "kinetic_energy": "O 63%, Co 29%"}, {"frequency_cm-1": 295, "symmetry": "Bu (⊥ b)", "relative_intensity": 14, "raman_active": false, "kinetic_energy": "O 68%, Co 30%", "motion": "bends CoO₄ groups"}, {"frequency_cm-1": 295, "symmetry": "Bg", "relative_intensity": null, "raman_active": true, "kinetic_energy": "O 69%, Co 30%", "motion": "bends Co₂O₇ groups"}, {"frequency_cm-1": 301, "symmetry": "Ag", "relative_intensity": null, "raman_active": true, "kinetic_energy": "O 79%, Co 16%"}, {"frequency_cm-1": 303, "symmetry": "Bu (⊥ b)", "relative_intensity": 5, "raman_active": false, "kinetic_energy": "O 63%, Co 32%", "motion": "bends Co₂O₇ groups"}, {"frequency_cm-1": 306, "symmetry": "Au (∥ b)", "relative_intensity": 0, "raman_active": false, "kinetic_energy": "O 58%, Co 36%", "motion": "bends Co₂O₇ groups"}, {"frequency_cm-1": 306, "symmetry": "Bg", "relative_intensity": null, "raman_active": true, "kinetic_energy": "O 42%, Co 39%, Y 16%", "motion": "bends CoO₄ groups"}, {"frequency_cm-1": 313, "symmetry": "Bg", "relative_intensity": null, "raman_active": true, "kinetic_energy": "O 76%, Co 18%", "motion": "bends Co₂O₇ groups"}, {"frequency_cm-1": 314, "symmetry": "Ag", "relative_intensity": null, "raman_active": true, "kinetic_energy": "O 47%, Co 35%"}, {"frequency_cm-1": 345, "symmetry": "Au (∥ b)", "relative_intensity": 0, "raman_active": false, "kinetic_energy": "O 70%, Co 29%"}, {"frequency_cm-1": 346, "symmetry": "Ag", "relative_intensity": null, "raman_active": true, "kinetic_energy": "O 65%, Co 33%"}, {"frequency_cm-1": 353, "symmetry": "Bg", "relative_intensity": null, "raman_active": true, "kinetic_energy": "O 83%"}, {"frequency_cm-1": 359, "symmetry": "Bu (⊥ b)", "relative_intensity": 4, "raman_active": false, "kinetic_energy": "O 95%"}, {"frequency_cm-1": 365, "symmetry": "Au (∥ b)", "relative_intensity": 5, "raman_active": false, "kinetic_energy": "O 90%"}, {"frequency_cm-1": 366, "symmetry": "Ag", "relative_intensity": null, "raman_active": true, "kinetic_energy": "O 86%", "motion": "bends CoO₄ groups"}, {"frequency_cm-1": 375, "symmetry": "Bg", "relative_intensity": null, "raman_active": true, "kinetic_energy": "O 86%", "motion": "bends CoO₄ groups"}, {"frequency_cm-1": 382, "symmetry": "Ag", "relative_intensity": null, "raman_active": true, "kinetic_energy": "O 83%"}, {"frequency_cm-1": 385, "symmetry": "Au (∥ b)", "relative_intensity": 0, "raman_active": false, "kinetic_energy": "O 85%", "motion": "bends CoO₄ groups"}, {"frequency_cm-1": 528, "symmetry": "Bg", "relative_intensity": null, "raman_active": true, "kinetic_energy": "O 91%", "motion": "stretches Co–O antisymmetrically"}, {"frequency_cm-1": 530, "symmetry": "Ag", "relative_intensity": null, "raman_active": true, "kinetic_energy": "O 92%", "motion": "stretches Co–O antisymmetrically"}, {"frequency_cm-1": 539, "symmetry": "Bu (⊥ b)", "relative_intensity": 34, "raman_active": false, "kinetic_energy": "O 90%", "motion": "stretches Co–O antisymmetrically"}, {"frequency_cm-1": 546, "symmetry": "Au (∥ b)", "relative_intensity": 83, "raman_active": false, "kinetic_energy": "O 89%", "motion": "stretches Co–O antisymmetrically"}, {"frequency_cm-1": 556, "symmetry": "Ag", "relative_intensity": null, "raman_active": true, "kinetic_energy": "O 91%", "motion": "stretches Co–O antisymmetrically"}, {"frequency_cm-1": 556, "symmetry": "Bg", "relative_intensity": null, "raman_active": true, "kinetic_energy": "O 89%", "motion": "stretches Co–O antisymmetrically"}, {"frequency_cm-1": 567, "symmetry": "Bu (⊥ b)", "relative_intensity": 6, "raman_active": false, "kinetic_energy": "O 90%", "motion": "stretches Co–O antisymmetrically"}, {"frequency_cm-1": 568, "symmetry": "Ag", "relative_intensity": null, "raman_active": true, "kinetic_energy": "O 90%", "motion": "stretches Co–O antisymmetrically"}, {"frequency_cm-1": 568, "symmetry": "Au (∥ b)", "relative_intensity": 19, "raman_active": false, "kinetic_energy": "O 92%", "motion": "stretches Co–O antisymmetrically"}, {"frequency_cm-1": 569, "symmetry": "Bg", "relative_intensity": null, "raman_active": true, "kinetic_energy": "O 90%", "motion": "stretches Co–O antisymmetrically"}, {"frequency_cm-1": 577, "symmetry": "Bu (⊥ b)", "relative_intensity": 100, "raman_active": false, "kinetic_energy": "O 90%", "motion": "stretches Co–O"}, {"frequency_cm-1": 580, "symmetry": "Bu (⊥ b)", "relative_intensity": 78, "raman_active": false, "kinetic_energy": "O 79%, Co 21%", "motion": "stretches Co–O antisymmetrically"}, {"frequency_cm-1": 580, "symmetry": "Bg", "relative_intensity": null, "raman_active": true, "kinetic_energy": "O 77%, Co 22%", "motion": "stretches Co–O antisymmetrically"}, {"frequency_cm-1": 592, "symmetry": "Au (∥ b)", "relative_intensity": 0, "raman_active": false, "kinetic_energy": "O 79%, Co 21%", "motion": "stretches Co–O antisymmetrically"}, {"frequency_cm-1": 593, "symmetry": "Ag", "relative_intensity": null, "raman_active": true, "kinetic_energy": "O 77%, Co 22%", "motion": "stretches Co–O antisymmetrically"}, {"frequency_cm-1": 614, "symmetry": "Bg", "relative_intensity": null, "raman_active": true, "kinetic_energy": "O 93%", "motion": "stretches Co–O"}, {"frequency_cm-1": 619, "symmetry": "Au (∥ b)", "relative_intensity": 34, "raman_active": false, "kinetic_energy": "O 82%, Co 18%", "motion": "stretches Co–O antisymmetrically"}, {"frequency_cm-1": 634, "symmetry": "Ag", "relative_intensity": null, "raman_active": true, "kinetic_energy": "O 80%, Co 20%", "motion": "stretches Co–O antisymmetrically"}, {"frequency_cm-1": 638, "symmetry": "Bu (⊥ b)", "relative_intensity": 54, "raman_active": false, "kinetic_energy": "O 84%, Co 16%", "motion": "stretches Co–O"}, {"frequency_cm-1": 681, "symmetry": "Au (∥ b)", "relative_intensity": 5, "raman_active": false, "kinetic_energy": "O 89%", "motion": "stretches Co–O"}, {"frequency_cm-1": 684, "symmetry": "Bu (⊥ b)", "relative_intensity": 5, "raman_active": false, "kinetic_energy": "O 95%", "motion": "stretches Co–O"}, {"frequency_cm-1": 692, "symmetry": "Ag", "relative_intensity": null, "raman_active": true, "kinetic_energy": "O 96%", "motion": "stretches Co–O symmetrically"}, {"frequency_cm-1": 695, "symmetry": "Au (∥ b)", "relative_intensity": 0, "raman_active": false, "kinetic_energy": "O 97%", "motion": "stretches Co–O symmetrically"}, {"frequency_cm-1": 701, "symmetry": "Bu (⊥ b)", "relative_intensity": 0, "raman_active": false, "kinetic_energy": "O 91%", "motion": "stretches Co–O"}, {"frequency_cm-1": 701, "symmetry": "Bg", "relative_intensity": null, "raman_active": true, "kinetic_energy": "O 82%, Co 17%", "motion": "stretches Co–O antisymmetrically"}, {"frequency_cm-1": 707, "symmetry": "Au (∥ b)", "relative_intensity": 1, "raman_active": false, "kinetic_energy": "O 97%", "motion": "stretches Co–O"}, {"frequency_cm-1": 717, "symmetry": "Bg", "relative_intensity": null, "raman_active": true, "kinetic_energy": "O 95%", "motion": "stretches Co–O"}, {"frequency_cm-1": 726, "symmetry": "Ag", "relative_intensity": null, "raman_active": true, "kinetic_energy": "O 98%", "motion": "stretches Co–O symmetrically"}, {"frequency_cm-1": 732, "symmetry": "Bu (⊥ b)", "relative_intensity": 1, "raman_active": false, "kinetic_energy": "O 97%", "motion": "stretches Co–O antisymmetrically"}, {"frequency_cm-1": 734, "symmetry": "Bg", "relative_intensity": null, "raman_active": true, "kinetic_energy": "O 98%", "motion": "stretches Co–O"}]}, "structure": {"cell": {"a": 7.982, "b": 5.981, "c": 18.304, "beta": 90.97}, "sites": [["Ba", "2e", 0, 0.2089, 0.25], ["Ba", "2f", 0.5, 0.1707, 0.25], ["Ba", "4g", 0.0199, 0.2506, 0.5888], ["Ba", "4g", 0.4975, 0.2529, 0.9224], ["Y", "4g", 0.2456, 0.2469, 0.411], ["Co", "4g", 0.2338, 0.2789, 0.763], ["Co", "4g", 0.2464, 0.2467, 0.0637], ["O", "2e", 0, 0.6934, 0.25], ["O", "4g", 0.0422, 0.269, 0.1074], ["O", "4g", 0.2351, 0.0111, 0.5029], ["O", "4g", 0.2345, 0.484, 0.993], ["O", "4g", 0.2494, 0.0472, 0.8359], ["O", "4g", 0.2796, 0.4589, 0.3095], ["O", "4g", 0.3005, 0.1467, 0.6808], ["O", "4g", 0.4685, 0.2575, 0.0892]], "relaxed_in": "r²SCAN+U (U = 2.3 eV on Co)", "starting_structure": "a calculated one from the Materials Project"}, "ground_state": {"method": "r²SCAN+U", "program": "dft", "energy_above_hull_meV_per_atom": 0, "magnetic_order": "antiferromagnetic"}, "notes_on_the_results": {"notes": ["HSE06 gave no electronic permittivity. One of its runs stopped before its end. So PBEsol stood in for HSE06, with a U of 3.32 eV on Co. In our tests PBEsol+U's value was 8 to 34% above HSE06's in seven magnets, and 81% in one with a narrow gap, so it doesn't compare well with another crystal's in HSE06.", "The second strongest line, at 546 cm⁻¹, is 83% as strong as the strongest, so a small error could make them change places.", "The Born charges, as means over directions and each element's atoms, are 2.72 for Ba, 4.61 for Y, 2.79 for Co and −2.45 for O. A line's dipole needn't follow from the mean Born charges, since their principal values run from 2.15 to 3.25 for Ba, from 1.96 to 4.12 for Co and from −4.12 to −1.42 for O."]}, "run_times": {"this_property": ["r²SCAN+U finite-difference Γ-point phonons with their ground state (108 atoms, 12 k-points, spin-polarised): 4.9 h on 16 vCPUs (AMD EPYC).", "r²SCAN+U single point with Berry-phase polarisation, 82 runs (108 atoms, 24 k-points, spin-polarised): 69 s to 12 min each on 16 vCPUs, summing to 7.4 h.", "HSE06 single point, unfinished (108 atoms, 4 k-points, spin-polarised): 5.0 h on 32 vCPUs (Intel Xeon).", "PBEsol+U single point, 3 runs (108 atoms, spin-polarised): from 24 s (6 k-points) to 78 s (24 k-points) on 16 vCPUs, summing to 2.2 min.", "PBEsol+U search for the lowest filling of the orbitals (108 atoms, 2 k-points, spin-polarised, light settings): 3.7 min on 16 vCPUs (AMD EPYC).", "PBEsol+U single point with band energies, 2 runs (108 atoms, 24 k-points, spin-polarised): 4.5 min (bands at 32 k-points) and 8.2 min (bands at 34 k-points) on 16 vCPUs (Intel Xeon).", "PBEsol+U DFPT permittivity and Born charges with their ground state (108 atoms, 16 k-points, further k-points of its own for the field's response, spin-polarised): 7.9 min on 16 vCPUs (AMD EPYC).", "Together these used 364 vCPU-hours."]}}